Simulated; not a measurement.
{"formula": "BaYMnSe4", "space_group": "P-1", "property": "band gap", "method": {"name": "HSE06, without phonons or spin–orbit coupling", "program": "dft", "known_error": "In our tests on 44 magnetic insulators of 3d metals, HSE06 missed the measured gap, mostly an edge of absorption, by 0.7 eV on average, and was usually too wide."}, "notes": ["Whether the gap is direct is judged in the zone of the magnetic cell, which is twice as large as the crystal's primitive cell and folds its bands.", "The remaining notes are on the crystal's structure and ground state.", "r²SCAN+rVV10 can choose the wrong magnetic order, or give one to a crystal that really has none."], "structure": {"cell": {"a": 6.173, "b": 7.076, "c": 8.938, "alpha": 107.71, "beta": 90.03, "gamma": 91.77}, "sites": [["Ba", "2i", 0.2494, 0.2446, 0.4418], ["Y", "2i", 0.2299, 0.2415, 0.9378], ["Mn", "2i", 0.2611, 0.744, 0.8227], ["Se", "2i", 0.0126, 0.521, 0.2226], ["Se", "2i", 0.243, 0.9414, 0.0953], ["Se", "2i", 0.2523, 0.9326, 0.6363], ["Se", "2i", 0.4869, 0.5215, 0.2168]], "relaxed_in": "r²SCAN+rVV10", "starting_structure": "a calculated one from the Alexandria database"}, "values": {"band_gap_eV": 0.96, "gap_type": "direct", "least_direct_gap_eV": 0.96}, "ground_state": {"method": "r²SCAN+rVV10", "program": "dft", "energy_above_hull_meV_per_atom": 89, "band_gap_eV": 0.69, "magnetic_order": "antiferromagnetic"}, "notes_on_the_results": {"notes": ["The remaining notes are on the crystal's structure and ground state.", "The crystal's relaxation began in space group P2_1/m with 14 atoms in the primitive cell, and didn't keep that symmetry."]}, "run_times": {"this_property": ["HSE06 single point with band energies (28 atoms, 12 k-points, bands at 12 k-points, spin-polarised): 1.8 min on 32 vCPUs (AMD EPYC).", "PBEsol+U single point (28 atoms, 4 k-points, spin-polarised): 17 s on 4 vCPUs (AMD EPYC).", "HSE06 single point (28 atoms, 12 k-points, spin-polarised): 45 s on 32 vCPUs (AMD EPYC).", "Together these used 82 vCPU-minutes."]}}